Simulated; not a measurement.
{"series": "Hf through openings in monolayer 1H-NbS₂", "what_changes": "the opening", "about": "These values are gathered from the members' own records, and the series may have further members that aren't given here. A pair of members is compared in the methods that have both. The methods disagree on it if two put it in opposite orders, each by more than any stated margin, and it's otherwise too close to tell if one is within that margin. Signs are counted likewise. A percentage is null where the mean size is within the margin. Agreement between methods doesn't show that they're right.", "quantities": [{"quantity": "the barrier for one neutral atom to pass through, from where it lands on the upper face (0 where it falls into the opening; a low one can hide a deep trap, as it leaves out the energy to get away), in eV", "methods_and_checks": ["Plane-wave PAW DFT in our DFT code, on a neutral, free-standing sheet. r²SCAN+rVV10 (in TaS₂ and NbS₂, rev-vdW-DF2) relaxed the minima and paths, which the learned potential PET-MAD-S 1.6 proposed, and the other functionals are single points at its structures. The barriers are unchecked, as we found no measured one for a metal's passage through a known opening. Against related measurements, mostly on supported sheets or bulk crystals, r²SCAN+rVV10 missed two of our marks. Taking a top under the free atom's energy plus 0.3 eV as passable, it gave 4 of 5 reported outcomes (3 of them inferred with DFT's help), but not the only one that was blocked, Au at bilayer silica. For K on graphene it gave a binding 46% (0.46 eV) stronger, and a height just over 7% lower, than those on graphite, against marks of 25% and 7%. It met our marks on 6 bond lengths in graphene's holes (1.2% off on average; 4 are EXAFS fits of N-doped carbon powders) and on adatoms' sites and magnetism (5 of 6 right, but not Co's site). The search can miss a lower path or minimum. A second one, with other random starts and twice the effort, moved 5 of 58 random cases' barriers by over 0.1 eV: one down by 0.4 eV (53%), and four up by 8 to 14%. Another learned potential led DFT to a barrier over 0.1 eV lower in 2 of 27 (by 4 to 5%), and to such a deeper minimum in 1 of 28 (by 7% of its binding). Cells about twice as large moved 10 barriers by 0.05 eV on average (1.5% of their mean, but 45% of the smallest), and their binding energies by up to 7%, though the cases that depend most on the k-mesh weren't among them. In 4 cases VASP, on the same structures, differed by up to 0.02 eV in the barrier (at most 8%) and up to 0.13 eV in the binding energy (29% of that one)."], "members": [{"member": "no defect", "rev-vdW-DF2": 3.04, "r²SCAN+rVV10": 3.29, "RPBE": 3.04}, {"member": "one S vacancy in the upper face", "rev-vdW-DF2": 1.71, "RPBE": 1.79}, {"member": "two S vacancies, one in each face and as close as they can be", "rev-vdW-DF2": 1.66, "r²SCAN+rVV10": 1.74, "RPBE": 1.55}]}, {"quantity": "the atom's binding energy in the deepest minimum that was found at the opening with the sheet's atoms in their places, from the free atom (positive where it binds), in eV", "methods_and_checks": ["Plane-wave PAW DFT in our DFT code, on a neutral, free-standing sheet. r²SCAN+rVV10 (in TaS₂ and NbS₂, rev-vdW-DF2) relaxed the minima and paths, which the learned potential PET-MAD-S 1.6 proposed, and the other functionals are single points at its structures. The barriers are unchecked, as we found no measured one for a metal's passage through a known opening. Against related measurements, mostly on supported sheets or bulk crystals, r²SCAN+rVV10 missed two of our marks. Taking a top under the free atom's energy plus 0.3 eV as passable, it gave 4 of 5 reported outcomes (3 of them inferred with DFT's help), but not the only one that was blocked, Au at bilayer silica. For K on graphene it gave a binding 46% (0.46 eV) stronger, and a height just over 7% lower, than those on graphite, against marks of 25% and 7%. It met our marks on 6 bond lengths in graphene's holes (1.2% off on average; 4 are EXAFS fits of N-doped carbon powders) and on adatoms' sites and magnetism (5 of 6 right, but not Co's site). The search can miss a lower path or minimum. A second one, with other random starts and twice the effort, moved 5 of 58 random cases' barriers by over 0.1 eV: one down by 0.4 eV (53%), and four up by 8 to 14%. Another learned potential led DFT to a barrier over 0.1 eV lower in 2 of 27 (by 4 to 5%), and to such a deeper minimum in 1 of 28 (by 7% of its binding). Cells about twice as large moved 10 barriers by 0.05 eV on average (1.5% of their mean, but 45% of the smallest), and their binding energies by up to 7%, though the cases that depend most on the k-mesh weren't among them. In 4 cases VASP, on the same structures, differed by up to 0.02 eV in the barrier (at most 8%) and up to 0.13 eV in the binding energy (29% of that one)."], "members": [{"member": "no defect", "rev-vdW-DF2": 7.72, "r²SCAN+rVV10": 7.52, "RPBE": 6.88}, {"member": "one S vacancy in the upper face", "note": "In rev-vdW-DF2 a minimum away from the opening lies 0.06 eV deeper.", "rev-vdW-DF2": 6.97, "r²SCAN+rVV10": 7.22, "RPBE": 6.28}, {"member": "two S vacancies, one in each face and as close as they can be", "note": "In rev-vdW-DF2 a minimum with an atom of the sheet out of its place lies 0.11 eV deeper.", "rev-vdW-DF2": 7.27, "r²SCAN+rVV10": 7.37, "RPBE": 6.5}], "agreement": {"margin": 0.1, "all methods": {"on_each_member's_sign": {"agree": 3, "disagree": 0}, "on_each_pair's_order": {"agree": 3, "disagree": 0}}, "r²SCAN+rVV10 against rev-vdW-DF2": {"on_each_member's_sign": {"agree": 3, "disagree": 0}, "on_each_pair's_order": {"agree": 3, "disagree": 0}, "mean_difference": 0.05, "mean_absolute_difference_as_percent_of_the_mean_size": 2.5, "mean_absolute_difference_in_changes_between_members_as_percent_of_their_mean_size": 60.0}, "RPBE against rev-vdW-DF2": {"on_each_member's_sign": {"agree": 3, "disagree": 0}, "on_each_pair's_order": {"agree": 3, "disagree": 0}, "mean_difference": -0.767, "mean_absolute_difference_as_percent_of_the_mean_size": 10.5, "mean_absolute_difference_in_changes_between_members_as_percent_of_their_mean_size": 20.0}}}]}